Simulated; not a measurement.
{"formula": "Ca3Pb", "space_group": "Pm-3m", "property": "phonon-limited electrical resistivity", "method": {"name": "An attempt at harmonic phonons and their coupling to the electrons by linear response in PBEsol, with spin–orbit coupling", "program": "dft", "known_error": "In our tests on 16 heavy metals it gave 0.6 to 1.3 times the measured resistivities, and typically 0.85 times."}, "notes": ["The second relaxation has no spin–orbit coupling.", "It's in PBEsol since we don't run r²SCAN's linear response with spin–orbit coupling."], "caution": "The crystal's structure or ground state is in some doubt; see the notes after the results.", "values": {"resistivity_300K_microohm_cm": null}, "structure": {"cell": {"a": 5.04}, "sites": [["Ca", "3c", 0, 0.5, 0.5], ["Pb", "1a", 0, 0, 0]], "relaxed_in": "r²SCAN", "starting_structure": "a calculated one from the Materials Project"}, "ground_state": {"method": "r²SCAN", "program": "dft", "energy_above_hull_meV_per_atom": 53, "magnetic_order": "none"}, "notes_on_the_results": {"notes": ["No value is given. In PBEsol it has an imaginary harmonic phonon, of 6.3i meV at q = (0.5, 0.5, 0.5) in the reciprocal axes of the cell that is given. The crystal may distort, or be held by its atoms' own motion, or the functional may be wrong. Over the three modes of that frequency, Ca has 100% of the atoms' mean square displacement. Of the mean square motion between Ca and its nearest neighbours (Ca and Pb), 10% is along the bonds and the rest across them. There were 2 runs, in which the phonons' mesh, the k-points and the Fermi surface's mesh stood for supercells of the following widths. At 15, 45 and 100 Å, some phonons came out imaginary between the calculated wavevectors. At 17, 35 and 121 Å, a calculated phonon was imaginary, at 6.3i meV. For the linear response, the crystal was first relaxed again in PBEsol, where its volume is 2.8% smaller.", "The remaining notes are on the crystal's structure and ground state.", "Only estimates put some other structures of this formula higher, so one may still be lower. They rest partly on a stored DFT result in the DFT code's r²SCAN+rVV10, shifted by a fit to the scale of the DFT code's r²SCAN, and partly on a structure that a learned potential relaxed, and DFT didn't.", "The ground state's bands, in r²SCAN, touch or overlap only slightly, and that functional can close a real gap.", "Spin–orbit coupling takes the ground state's density of states at the Fermi level from 0.07 to 0.02 per eV per atom."]}, "run_times": {"this_property": ["PBEsol single point (4 atoms, 5×5×5 k-mesh): 5 s on 4 vCPUs (Intel Xeon).", "PBEsol relaxation, 2 runs (4 atoms, 4 steps): 8 s (500 k-points) and 16 s (13×13×13 k-mesh) on 4 vCPUs (Intel Xeon).", "PBEsol+SOC DFPT electron–phonon coupling with its ground state, Boltzmann resistivity and Eliashberg equations, completed despite an imaginary phonon (4 atoms, 9×9×9 k-mesh, 3×3×3 q-mesh, 20×20×20 fine k- and q-mesh): 18 min on 60 vCPUs (Intel Xeon).", "PBEsol+SOC DFPT electron–phonon coupling with its ground state, Boltzmann resistivity and Eliashberg equations, stopped early after an imaginary phonon (4 atoms, 256 k-points, 32-point q-mesh): 86 s on 60 vCPUs (Intel Xeon).", "Together these used 20 vCPU-hours."]}}